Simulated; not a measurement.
{"formula": "CaYSi4", "space_group": "Immm", "property": "plasma frequency and Fermi velocity", "method": {"name": "r²SCAN", "program": "The DFT code and BoltzTraP2 26.3.1", "known_error": "In our tests on 28 metals, its plasma frequencies missed the measured ones by 13% in the median and were mostly too high, most of all in the magnets Fe and FeSn, at 1.7 and 2.6 times the measured."}, "notes": ["BoltzTraP2 interpolated the bands from 283 irreducible k-points. The sums over the Fermi surface are at 300 K, without spin–orbit coupling. The plasma frequency is Drude's, unscreened. All electrons are taken to have one mean free path λ, which isn't calculated. Correlations that make electrons heavier are left out."], "caution": "The crystal's structure or ground state is in some doubt; see the notes after the results.", "values": {"plasma_frequency_eV": 5.39, "rms_fermi_velocity_1e5_m_per_s": 7.17, "resistivity_times_mean_free_path_1e-16_ohm_m2": 13.2, "lowest_plasma_frequency_eV": 3.67, "highest_plasma_frequency_eV": 7.09, "resistivity_times_mean_free_path_along_best_axis_1e-16_ohm_m2": 8.28, "resistivity_times_mean_free_path_along_worst_axis_1e-16_ohm_m2": 25.7}, "structure": {"cell": {"a": 3.882, "b": 7.379, "c": 8.29}, "sites": [["Ca", "2a", 0, 0, 0], ["Y", "2c", 0.5, 0.5, 0], ["Si", "8l", 0, 0.3383, 0.2491]], "relaxed_in": "r²SCAN", "starting_structure": "a calculated one from the Alexandria database"}, "ground_state": {"method": "r²SCAN", "program": "dft", "energy_above_hull_meV_per_atom": 91, "magnetic_order": "none"}, "notes_on_the_results": {"notes": ["The plasma frequency is 7.09 eV along b, 4.85 along a and 3.67 along c, with a root mean square of 5.39. On their own k-mesh, these sums have 0.43 states per eV and atom at the Fermi level.", "The resistivity times λ is 8.28 × 10⁻¹⁶ Ω m² along b, 14.7 along a and 25.7 along c, with a harmonic mean of 13.2.", "The remaining notes are on the crystal's structure and ground state.", "Another structure of this formula, one built by analogy with a form of CaLaSi₄, in space group I-4m2, lies 47 meV per atom below the crystal."]}, "run_times": {"this_property": ["r²SCAN single point with band energies (6 atoms, 360 k-points, bands at 106 k-points): 13 s on 4 vCPUs (Intel Xeon).", "r²SCAN single point with band energies, 2 runs (6 atoms, 360 k-points): 8 s (bands at 283 k-points) and 8 s (bands at 320 k-points) on 16 vCPUs (Intel Xeon).", "BoltzTraP2, band interpolation and Boltzmann transport, 2 runs (6 atoms, 4 bands): 12 s (106 irreducible k-points) and 13 s (283 irreducible k-points) on 4 vCPUs (Intel Xeon).", "Together these used 6.8 vCPU-minutes."]}}